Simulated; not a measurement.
{"formula": "CdS", "space_group": "R3m", "property": "band gap", "method": {"name": "HSE06, without phonons or spin–orbit coupling, but for the values that name the coupling", "program": "dft", "known_error": "In our tests on 150 semiconductors to which it gave 1 to 4 eV, HSE06 missed the measured gap by 0.3 eV on average, and was up to about 1 eV too narrow in ionic ones."}, "values": {"band_gap_eV": 2.2, "gap_type": "direct", "valence_top_at": "Γ", "conduction_bottom_at": "Γ", "least_direct_gap_eV": 2.2, "band_gap_with_spin_orbit_eV": 2.19}, "measured": ["Measured on CdS (P63mc): band gap 2.42 eV.", "Measured on CdS (phase not stated): band gap 2.4 eV (bulk macrocrystals).", "Measured on CdS (wurtzite, P63mc): band gap 2.42 eV (at Γ).", "Measured on CdS (P63mc): band gap 2.42 eV (bulk)."], "structure": {"cell": {"a": 4.141, "c": 30.343}, "sites": [["Cd", "3a", 0, 0, 0], ["Cd", "3a", 0, 0, 0.2221], ["Cd", "3a", 0, 0, 0.4444], ["S", "3a", 0, 0, 0.0836], ["S", "3a", 0, 0, 0.3057], ["S", "3a", 0, 0, 0.528]], "relaxed_in": "r²SCAN+rVV10", "starting_structure": "a calculated one from the Alexandria database"}, "ground_state": {"method": "r²SCAN+rVV10", "program": "dft", "energy_above_hull_meV_per_atom": 0, "band_gap_eV": 1.57, "magnetic_order": "none"}, "notes_on_the_results": {"notes": ["The gap with spin–orbit coupling is HSE06's, less the 0.01 eV that the coupling takes from the gap in r²SCAN on this structure."]}, "run_times": {"this_property": ["HSE06 single point with band energies (6 atoms, 100 k-points, bands at 1 k-point): 22 s on 16 vCPUs (AMD EPYC).", "r²SCAN single point, 2 runs (6 atoms): 6 s (100 k-points) and 11 s (338 k-points) on 4 vCPUs (AMD EPYC).", "r²SCAN single point with band energies, 2 runs (6 atoms, 100 k-points): 7 s (bands at 3 k-points) and 9 s (bands at 59 k-points) on 4 vCPUs (AMD EPYC).", "r²SCAN+SOC single point with band energies (6 atoms, 100 k-points, with a search for the band edges over many further k-points): 14 s on 16 vCPUs (AMD EPYC).", "Together these used 12 vCPU-minutes.", "Of these, the runs added for a study of the band edges with spin–orbit coupling (methods run: r²SCAN, r²SCAN+SOC) used 5.9 vCPU-minutes.", "A calculation may also rest on runs that weren't added for it."]}}